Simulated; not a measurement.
{"formula": "In2MoO6", "space_group": "P4_2/mnm", "property": "point defect", "of": {"defect": "F on O's site", "site": ["O", "4f", 0.2827, 0.2827, 0]}, "method": {"name": "r²SCAN supercell at one k-point, searched from several starting structures in PBEsol, corrected for its size, and set against HSE06's band edges", "program": "VASP 6.6.1, with our DFT code for the band edges and the permittivity, and pydefect 0.10.1 for the correction"}, "notes": ["Charges from +1 to −1 were calculated, in a supercell of 72 atoms whose images lie 9.6 Å apart. There, at one mean-value k-point, away from Γ, VASP relaxed eleven defect structures with PBEsol, and then, with r²SCAN, the best at each charge that the defect held. A relaxation stops, often at its first step in the second functional, once it is predicted to gain under 4 meV more in the first or 8 meV in the second, and that gain is counted. One that runs out of steps may have up to 50 meV left. The size correction (after Kumagai and Oba) uses a static permittivity of 38 to 40 by axis. Of two sites it is on the one that is lowest at a charge of +1, by 0.24 eV in PBEsol. Its other charges were started only there, and on another site its levels may differ.", "Only the nearest neighbours are listed, so longer bonds may be left out.", "The remaining notes are on the crystal's structure and ground state.", "The gap in r²SCAN is typically 20 to 30% too narrow, by our tests."], "caution": "Some of these results are doubtful; see the notes after them.", "values": {"host_band_gap_eV": 2.32, "stable_charges": [1, 0], "further_charges_may_be_stable": true, "transition_levels": [{"charges": "+1/0", "above_valence_band_eV": 2.16, "below_conduction_band_eV": 0.15, "kind": "electron localised at the defect"}], "formation_energy_with_fermi_level_at_valence_band_top_eV": {"+1": -2.75, "0": -0.59}, "formation_energy_with_fermi_level_in_mid_gap_eV": -1.59, "growth_for_these_energies": {"favours_the_defect": "most", "chemical_potentials_from_elements_at_0_K_eV": {"F": -3.37, "O": -2.17}, "in_equilibrium_with": ["the phases into which the crystal would decompose, in its place", "solid In₂O₃ from the Materials Project", "solid In₂Mo₃O₁₂ from the Materials Project", "solid MoO₂ from the Materials Project", "solid InOF from the Materials Project"]}, "unpaired_electrons": {"+1": 0, "0": 1}, "capture_of_a_carrier": {"charge_before": 0, "captures": "hole", "zero_phonon_line_eV": 2.16, "relaxation_energy_eV": 0.61, "mean_phonon_energy_meV": 80, "huang_rhys_factor": 7.6, "classical_barrier_to_nonradiative_capture_eV": 0.99, "emission_peak_if_radiative_eV": 1.55, "emission_width_at_300_K_eV": 0.54}}, "structure": {"cell": {"a": 4.815, "c": 9.549}, "sites": [["In", "4e", 0, 0, 0.3354], ["Mo", "2a", 0, 0, 0], ["O", "4f", 0.2827, 0.2827, 0], ["O", "8j", 0.3118, 0.3118, 0.3505]], "relaxed_in": "r²SCAN", "starting_structure": "a calculated one from the Alexandria database"}, "ground_state": {"method": "r²SCAN", "program": "our DFT code", "energy_above_hull_meV_per_atom": 79, "magnetic_order": "none"}, "notes_on_the_results": {"notes": ["Its formation energy is below zero at every Fermi level, so either the crystal takes up this defect in bulk, or a competing phase that would limit it isn't listed.", "Aligned by the mean electrostatic potential, HSE06's valence-band top lies 0.74 eV below r²SCAN's, and its conduction-band bottom 0.24 eV above r²SCAN's, whose gap is 1.33 eV with the supercell's settings. Unless it is said below, a deep level stays put while those edges move, so its depth changes by that edge's shift.", "At the level (+1/0) the electron is localised on a single Mo (one with 1 F and 5 O neighbours). Its energy is taken from the orbital that it fills, in the distorted cell with that orbital empty, since r²SCAN would spread it out, and moves with the conduction-band bottom from r²SCAN to HSE06. It isn't known whether the defect can turn negative, since no starting structure put a second electron into the first one's distortion.", "At a charge of +1, it has 2 In at 2.20 Å and 1 Mo at 2.24 Å, where O had 1 Mo at 1.93 Å and 2 In at 2.16 Å. At a charge of 0 the defect has the localised electron. 66% of its orbital is on one Mo. The Mo's 5 bonds to O, of 1.78 to 1.89 Å, lengthen by between 0.00 and 0.06 Å, and its bond to F, of 2.24 Å, lengthens by 0.02 Å.", "These energies put the crystal 79 meV per atom above its competing phases of other formulas, so it is taken as level with them, which narrows the chemical potentials' range or fixes them.", "At a charge of 0 the defect can capture a hole from the valence-band top, which frees 2.16 eV. The atoms then move, by 1.0 amu^½ Å in mass-weighted distance, and give 0.61 eV to phonons, so the emission peaks at 1.55 eV. Of that relaxation, 0.29 eV is the correction for the cell's size, mostly for the ions' polarisation beyond it. The motion and its forces are only those within the cell. By the forces that set off that motion, the phonons' mean energy is 80 meV, and so the Huang–Rhys factor is 7.6. That makes the band 0.52 eV wide at half its height in the cold, and 0.54 eV at 300 K. The two states' parabolas cross 0.99 eV up, which is the classical barrier to capture without light. Any error in HSE06's gap passes into these energies. Stiff modes rule the phonons' mean energy, so the Huang–Rhys factor is a lower bound. The hole is taken from its band's edge, though by this method it first traps itself in this crystal, by 0.56 eV, which would lower the zero-phonon line by as much. In our tests in GaN, this method's emission peaks were 0.15 to 0.9 eV too low.", "At a charge of −1 the extra electrons spread widely from each of the search's usual starting structures that settled in PBEsol, whose conduction band lies too low. So four distorted starting structures were relaxed again at a k-point where that band lies 0.40 eV higher. None gave a settled structure with those electrons localised in the gap. A DX centre isn't ruled out.", "F₂ and O₂ are taken as no richer than at 1000 K and 1 bar, and all else is at 0 K. No growth is in equilibrium with so unstable a crystal. Its own atoms' chemical potentials are on average 0.08 eV higher than those that are used, and one element's may be many times that, which would shift the formation energies, but not the levels."], "on_the_method": {"known_error": "Twenty donors' levels were 0.15 eV from measured ones on average, but the seven deeper than 0.1 eV were 0.4 off and the worst 1.4; formation energies were 0.5 eV off for Schottky and Frenkel pairs, nearly all in halides, and a like calculation of neutral oxygen vacancies was 0.8 eV off."}}, "run_times": {"this_property": ["Our DFT code, r²SCAN single point (18 atoms, 75 k-points): 8 s on 4 vCPUs (Intel Xeon 6975P-C).", "Our DFT code, HSE06 single point (18 atoms, 64 k-points): 39 s on 16 vCPUs (AMD EPYC).", "Our DFT code, r²SCAN single point with band energies (18 atoms, 108 k-points, bands at 4 k-points): 12 s on 4 vCPUs (AMD EPYC).", "Our DFT code, r²SCAN DFPT Γ-point phonons, permittivity and Born charges with their ground state (18 atoms, 100 k-points, further k-points of its own for the field's response): 76 s on 16 vCPUs (AMD EPYC).", "pydefect, finite-size charge corrections, 14 runs: 2 to 4 s each on 4 vCPUs, summing to 35 s.", "Its runs, timed or not, include those on the perfect crystal, and any on an element, but not those behind its hull of competing phases."]}}